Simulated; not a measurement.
{"formula": "Mg2Ga3", "space_group": "P4/mbm", "property": "relaxed structure and formation energy", "method": {"name": "r²SCAN", "program": "dft", "known_error": "On alloys and other crystals with few anions or none in our tests, it missed measured formation enthalpies by 0.05 eV per atom and volumes by 1.5% on average. Its competing phases and elements may have used any of our builds. Put on one zero, their energies agreed within 0.13 meV per atom in nine of ten, but about one magnetic run in fifty ended in another state."}, "notes": ["A learned potential took the relaxation's first steps, and DFT finished it. No distortion of lower symmetry was looked for, except any that an order of spins or orbitals brings, so the crystal may be unstable against one.", "The hull is built from a list of measured and predicted phases of these elements, in the same method. Most of those were relaxed by a learned potential and then loosely by DFT, which in a few left the potential's cell as it was.", "The states at the Fermi level are averaged over about 0.1 eV.", "A label such as Ga1 counts that element's sites, in the structure's order.", "The formation energy is relative to hcp Mg and α-Ga.", "Our list of phases has no other structure of this formula, so none was compared."], "values": {"formation_energy_eV_per_atom": -0.1, "energy_above_hull_meV_per_atom": 59, "cohesive_energy_eV_per_atom": 2.49, "band_gap_eV": 0.0, "states_at_fermi_level_per_eV_per_atom": 0.33, "unenhanced_sommerfeld_coefficient_mJ_per_K2_per_mol_of_atoms": 0.78, "density_g_per_cm3": 4.52, "volume_Å3_per_atom": 18.95, "magnetic_order": "none", "dimensions_of_bonding": 3, "is_polar": false, "nearest_neighbours_Å": {"Ga–Ga": 2.54, "Mg–Ga": 2.81}, "neighbours": {"Mg": "10 Ga (2 at 2.81, 4 at 2.95 and 4 at 3.26 Å) and 5 Mg (1 at 3.23 and 4 at 3.51 Å)", "Ga1": "4 Ga at 2.60 Å and 8 Mg at 3.26 Å [cuboctahedron]", "Ga2": "3 Ga (1 at 2.54 and 2 at 2.60 Å) and 6 Mg (2 at 2.81 and 4 at 2.95 Å)"}, "lowest_mixture_of_other_formulas": [{"formula": "MgGa2", "space_group": "P6_3/mmc", "share_of_atoms": 0.6, "formation_energy_eV_per_atom": -0.149, "structure_is_from": "the Materials Project"}, {"formula": "MgGa", "space_group": "Cmcm", "share_of_atoms": 0.4, "formation_energy_eV_per_atom": -0.173, "structure_is_by_analogy": true}], "energy_above_that_mixture_meV_per_atom": 59}, "structure": {"cell": {"a": 6.686, "c": 4.24}, "sites": [["Mg", "4g", 0.1706, 0.6706, 0], ["Ga", "2b", 0, 0, 0.5], ["Ga", "4h", 0.3656, 0.8656, 0.5]], "relaxed_in": "r²SCAN", "before_relaxation": {"source": "a calculated one from the Alexandria database", "space_group": "P4/mbm", "cell": {"a": 6.692, "c": 4.413}, "sites": [["Mg", "4g", 0.1712, 0.6712, 0], ["Ga", "2b", 0, 0, 0.5], ["Ga", "4h", 0.3641, 0.8641, 0.5]]}}, "notes_on_the_results": {"notes": ["The relaxed crystal is itself among the listed phases, one from Alexandria.", "No moments survive from a start with parallel spins."]}, "run_times": {"relaxation_and_ground_state": ["The learned potential PET-MAD, first guess at the structure, which DFT may not use (10 atoms): 9 s on 4 vCPUs (AMD EPYC).", "r²SCAN single point, 4 runs (10 atoms): from 7 s (160 k-points, light settings) to 14 s (448 k-points) on 4 vCPUs (AMD EPYC), summing to 43 s.", "r²SCAN relaxation (10 atoms, 192 k-points, 5 steps): 19 s on 4 vCPUs (AMD EPYC).", "r²SCAN relaxation (10 atoms, 448 k-points, 4 steps): 10 s on 16 vCPUs (AMD EPYC).", "r²SCAN single point with band energies (10 atoms, 216 k-points, bands at 138 k-points): 8 s on 16 vCPUs (AMD EPYC).", "Together these used 9.5 vCPU-minutes."]}}